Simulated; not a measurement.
{"formula": "Ni3ZrS3", "space_group": "R-3", "property": "magnetic ground state among collinear orders", "method": {"name": "r²SCAN", "program": "dft", "known_error": "On metals of V to Ni other than oxides and halides in our tests, it told rightly whether a magnet has a net moment or is an antiferromagnet in 82 of 96, made strong magnets' net moments 14% too large on average, and gave moments to 13 of 22 that have no magnetic order. Its competing phases and elements may have used any of our builds. Put on one zero, their energies agreed within 0.13 meV per atom in nine of ten, but about one magnetic run in fifty ended in another state."}, "notes": ["The moments are spins alone, and a site's is that within a sphere whose radius is about 0.4 of its atom's shortest bond.", "Plain r²SCAN's moments in the antiferromagnetic metals that we tested were about right where the measured ones are large, but 1 to 2 μB too high where those are about 2 μB or less. Plain r²SCAN also gives moments, small or large, to many metals that have no magnetic order."], "caution": "Some of these results are doubtful; see the notes after them.", "structure": {"cell": {"a": 6.303, "c": 18.167}, "sites": [["Ni", "18f", 0.0029, 0.347, 0.3772], ["Zr", "6c", 0, 0, 0.1669], ["S", "18f", 0.0012, 0.3252, 0.5836]], "relaxed_in": "r²SCAN", "starting_structure": "a calculated one from the Alexandria database"}, "values": {"magnetic_order": "antiferromagnetic", "kind_of_order_is_decided_in_this_method": true, "net_moment_μB_per_formula_unit": 0.0, "site_moments_μB": {"Ni": [0.52, -0.52], "S": [0.07, -0.07]}, "list_of_orders": [{"order": "the ground state's order (spins opposed in none of the Ni–Ni pairs at 2.68 Å and all at 4.86 Å)", "energy_meV_per_magnetic_atom": -12.9}, {"order": "parallel spins", "energy_meV_per_magnetic_atom": 0}, {"order": "spins opposed in 2/3 of the Ni–Ni pairs at 2.68 Å and 2/3 at 4.86 Å (0.3 μB on Ni)", "energy_meV_per_magnetic_atom": 20}, {"order": "spins opposed in 2/3 of the Ni–Ni pairs at 2.68 Å and 1/3 at 4.86 Å (0.3 μB on Ni)", "energy_meV_per_magnetic_atom": 21}]}, "ground_state": {"method": "r²SCAN", "program": "dft", "energy_above_hull_meV_per_atom": 72}, "notes_on_the_results": {"notes": ["By their coarse meshes of k-points, the list's energies can be several meV off.", "Spins are parallel out to 4.52 Å, and opposed in all of the Ni–Ni pairs at 4.87 Å and in all at 4.96 Å. The spins form (001) layers 1.6 to 4.5 Å apart, two up and two down.", "This is the lowest state found from 14 collinear starts. The list's distances and energies, per Ni, are from rougher runs with fewer k-points, on the structure relaxed from parallel spins. With the two compared states relaxed and with the full k-points, this state lies 12.0 meV per Ni below parallel spins. The list leaves out the state without moments, which lies at +36."]}}